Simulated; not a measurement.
{"title": "H₂O₂ breaking the Si–Si dimer bond of (*Si)₂(*SiH)SiF, on Si(100)-(2×1), with one H on each dimer atom", "sort": "cleavage of a dimer bond", "process": "chemical etching, by neutral molecules or atoms in a vacuum, with no ions, light or solvent", "equation": "(*Si)₂(*SiH)SiF + H₂O₂(g) → (*Si)₂SiF(OH) + *SiH(OH)", "notation": "A star marks an atom that is bound to the rest of the solid, a dot a dangling bond, and (g) one molecule or atom in the gas.", "surface": "Si(100)-(2×1), with one H on each dimer atom. On the reacting Si atom, F took the place of H.", "molecules": ["H₂O₂, hydrogen peroxide"], "series": [{"series": "A molecule breaks one of a surface atom's bonds (the proton's relay: none; the surface: Si(100)-(2×1), with one H on each dimer atom; the site: 1; the bond: to *SiH (a dimer bond); the atom's end groups: F; the atom's bonds to the solid: 3)", "what_changes": "the etchant", "here": "H₂O₂"}, {"series": "A molecule breaks one of a surface atom's bonds (the etchant: H₂O₂; the proton's relay: none; the surface: Si(100)-(2×1), with one H on each dimer atom; the site: 1; the atom's end groups: F; the atom's bonds to the solid: 3; the kind of bond: one to the solid)", "what_changes": "the bond", "here": "to *SiH (a dimer bond)"}, {"series": "A molecule breaks one of a surface atom's bonds (the etchant: H₂O₂; the proton's relay: none; the surface: Si(100)-(2×1), with one H on each dimer atom; the site: 1; the bond: to *SiH (a dimer bond); the atom's bonds to the solid: 3)", "what_changes": "the atom's end groups", "here": "F"}, {"series": "A molecule breaks one of a surface atom's bonds (the etchant: H₂O₂; the proton's relay: none; the atom's end groups: F; the atom's bonds to the solid: 3; the kind of bond: one to the solid)", "what_changes": "the surface and its site, and where an atom has unlike bonds the one that breaks", "here": "Si(100)-(2×1), with one H on each dimer atom; site 1; (*Si)₂(*SiH)SiF; bond to *SiH (a dimer bond)"}, {"series": "A molecule breaks one of a surface atom's bonds (the etchant: H₂O₂; the proton's relay: none; the surface: Si(100)-(2×1), with one H on each dimer atom; the site: 1; the atom's end groups at first: F; the kind of bond: one to the solid; the earlier steps' gas: HF)", "what_changes": "the number of earlier steps on that atom, and where an atom has unlike bonds the one that breaks", "here": "0, (*Si)₂(*SiH)SiF, bond to *SiH (a dimer bond)"}], "method": {"slab": "The slab was cut from the bulk crystal, with 7 atomic layers and an H-capped back. The lowest 2 layers and their H are held. For this record DFT relaxed all but the 32 held atoms of the slab's 80 (Si₅₆H₂₃F), in a periodic cell of 10.87 by 10.87 Å at 90° (1.18 nm²) that is 27.5 Å high.", "dft": "Plane-wave PAW DFT, with a cutoff of 570 eV (around which the plane waves fade out), a 2×2 mesh of k-points shifted from Γ by 0.5 and 0.5 of a step, Gaussian smearing of 0.01 eV and a dipole correction. Each gas is one molecule in a box, at the same cutoff. Structures were converged on r²SCAN+rVV10's own forces, to 0.03 eV/Å unless a doubt says otherwise, by our optimiser, in which a learned potential only chooses the next point. Each energy is then a single point with a search for lower electronic states, magnetic ones included. The values in HSE06-D3(BJ), rev-vdW-DF2 and RPBE are such single points on r²SCAN+rVV10's structures, and not those methods' own minima or saddles. RPBE has no dispersion term, so can put a state that dispersion binds, as it does a large adsorbed molecule, far too high.", "search": "Paths were searched with the potential PET-MAD (PET-MAD-S 1.6, learned from r²SCAN without spin), with D3(BJ) added. From 1 choice of reacting atoms it relaxed 112 poses with the bonds half made, tried to climb from 19 of them to saddles, and drove the bonds from 26 other starts, and found 2 paths, repeats included. One of the lowest paths was then tried in DFT. Each saddle has a negative curvature in DFT, and was followed down on both sides. A lower path, or another reaction altogether, may exist. Any barrier between the gas and the path's start wasn't searched for in DFT. Beside those counts, a second search from 40 new starts, with another learned potential, offered DFT no further path. Paths that begin after some other reaction were refused. That was so for 1 of the first search's tries, so another reaction may come first. The lowest product was also sought by a second search, from new starts. DFT also relaxed an adsorbed form that an earlier search had met on this surface, for this step or another. That gave the adsorbed complex.", "clusters": "A value “on a cluster” is the slab's in HSE06-D3(BJ), plus the named method's less HSE06-D3(BJ)'s on H15FO2Si9, which is cut from each structure around the reacting atoms, with H on its 12 cut bonds. A gas is its own cluster. Those runs are the DFT code's, all-electron and scalar-relativistic, with the functionals in x2c-TZVPPall with added diffuse functions, and with no counterpoise correction. CCSD(T) is on restricted Hartree–Fock orbitals, with a frozen core and frozen natural orbitals, in x2c-TZVPPall, and MP2 adds the step to x2c-QZVPPall with diffuse functions, without extrapolating. Whatever the cluster leaves out, such as most of a molecule's binding by dispersion, stays the hybrid's. As a test of the cut, the change from r²SCAN+rVV10 to HSE06-D3(BJ) in the barrier differs by 0.03 eV between cluster and slab, or 2% of that value. The lowest product has a cluster of its own, around its reacting atoms and any other changed bonds, which is cut from the surface before the step too. No test of that cut is given.", "zero_point_terms": "They are harmonic, from the vibrations of 12 atoms at and around the reacting bonds, with all the others held.", "warnings": "The optimiser's points go through the program's interface for dynamics, which can warn of a trajectory's energy whenever the search jumps to an unrelated structure. A real change of electronic state at a given structure shows against its single point, and is then listed as a doubt."}, "known_errors": ["Where 17 saddles from the same search were set against experiments, mostly for small molecules on silicon and metals, r²SCAN+rVV10's energy from the gas was off by 0.38 eV on average (70% of their mean size), and too low in 16. Against seven measured activation energies of eliminations from silanes, halodisilanes and germanes in the gas, r²SCAN+rVV10 with zero-point terms was off by 0.18 eV on average (8%), and missed our mark on the changes between like reactions (0.28 eV off, or about 100% of their mean size). On those molecules ωB97M-V (7%) and CCSD(T) (5%) met our marks. The highest step of one atom's removal didn't predict the measured activation energies of eight whole etches of Si and SiO₂, and missed our mark. Three of those, all by halogens or their atoms, had a stage for which no path to a stable product was found, and the other five were off by 0.8 eV on average (about 80%).", "In a random 44 steps with a whole barrier, a harder search from another seed moved that by a mean 0.04 eV (3%), and lowered no highest saddle by over 0.05 eV, but in two it found only a barrier 0.3 or 0.5 eV (5 or 48%) higher. Of eight with a partial or stray path, it lowered one by 1.05 eV (75% of those barriers' mean). Of 11 with no barrier, it gave a saddle in one. ", "Energies are electronic ones, extrapolated to no smearing, with no zero-point, thermal or entropy terms and no spin–orbit coupling. They hold for this slab and coverage, and the slab's size wasn't varied for this case."], "doubts": ["In this step both of the molecule's halves form new bonds. A step in which one atom is taken and the rest escapes as a radical wasn't searched, and may be easier.", "This is the flat monohydride, whereas a wafer that was last cleaned in HF is rougher and richer in H.", "Some of these results are doubtful; see the notes after them."], "reacting_bonds": {"mechanism_searched": "The reacting Si atom gains OH, and the Si atom from which it parts gains OH.", "site_and_mechanism": "directly", "bonds_to_form": ["Si49–O81", "Si52–O82"], "bonds_to_break": ["O81–O82", "Si49–Si52"]}, "outcome": "Two saddles were found on the path.", "values": [{"quantity": "barrier, with further reactions", "definition": "The energy of saddle 2 less that of intermediate 1. It's the path's largest rise from a minimum to a later saddle. It isn't that of the equation as written, since other bonds have changed too (in intermediate 1, Si49–O82 and O81–H84 formed, and O82–H84 parted).", "eV": {"r²SCAN+rVV10": 1.91, "CCSD(T) on a cluster": 2.08, "HSE06-D3(BJ)": 1.97, "rev-vdW-DF2": 1.87, "RPBE": 2.14, "ωB97M-V on a cluster": 1.95}, "agreement": "The slab's 3 methods with dispersion span 0.10 eV, or 5% of r²SCAN+rVV10's value.", "zero_point_term_to_add_eV": {"r²SCAN+rVV10": 0.02}}, {"quantity": "saddle's energy from the gas, with further reactions", "definition": "The energy of saddle 1 less that of the reactants apart. It's negative where the saddle lies below the gas's level. It isn't that of the equation as written, since other bonds have changed too (in saddle 1, Si49–O82 formed).", "eV": {"r²SCAN+rVV10": 0.77, "CCSD(T) on a cluster": null, "HSE06-D3(BJ)": 1.4, "rev-vdW-DF2": 0.63, "RPBE": 1.3, "ωB97M-V on a cluster": null}, "agreement": "The slab's 3 methods with dispersion agree on the sign, and span 0.77 eV, or 100% of r²SCAN+rVV10's value. RPBE, without dispersion, has the same sign as r²SCAN+rVV10.", "zero_point_term_to_add_eV": {"r²SCAN+rVV10": -0.02}}, {"quantity": "reverse barrier, with further reactions", "definition": "The energy of saddle 1 less that of intermediate 1. It's the largest such rise on the way back from the path's end. It isn't that of the equation as written, since other bonds have changed too (in saddle 1, Si49–O82 formed; in intermediate 1, Si49–O82 and O81–H84 formed, and O82–H84 parted).", "eV": {"r²SCAN+rVV10": 6.55, "CCSD(T) on a cluster": null, "HSE06-D3(BJ)": 6.99, "rev-vdW-DF2": 6.06, "RPBE": 6.11, "ωB97M-V on a cluster": null}, "agreement": "The slab's 3 methods with dispersion span 0.93 eV, or 14% of r²SCAN+rVV10's value.", "zero_point_term_to_add_eV": {"r²SCAN+rVV10": -0.07}}, {"quantity": "adsorption energy", "definition": "The energy of the adsorbed complex less that of the reactants apart. It's negative where the gas binds, before it reacts. Only places near the reacting sites were searched.", "eV": {"r²SCAN+rVV10": -0.41, "CCSD(T) on a cluster": -0.36, "HSE06-D3(BJ)": -0.35, "rev-vdW-DF2": -0.35, "RPBE": 0.1, "ωB97M-V on a cluster": -0.37}, "agreement": "The slab's 3 methods with dispersion agree on the sign, and span 0.06 eV, or 15% of r²SCAN+rVV10's value. RPBE, without dispersion, has the opposite sign to r²SCAN+rVV10.", "zero_point_term_to_add_eV": {"r²SCAN+rVV10": 0.05}}, {"quantity": "reaction energy", "definition": "The energy of the path's end less that of the reactants apart. It's negative where the step releases energy. The product is the minimum in which this path ends, and may not be the lowest.", "eV": {"r²SCAN+rVV10": -5.34, "CCSD(T) on a cluster": -5.38, "HSE06-D3(BJ)": -5.11, "rev-vdW-DF2": -4.97, "RPBE": -4.09, "ωB97M-V on a cluster": -5.44}, "agreement": "The slab's 3 methods with dispersion agree on the sign, and span 0.37 eV, or 7% of r²SCAN+rVV10's value. RPBE, without dispersion, has the same sign as r²SCAN+rVV10.", "zero_point_term_to_add_eV": {"r²SCAN+rVV10": 0.07}}, {"quantity": "reaction energy to the lowest product found", "definition": "The same equation's energy, to the lowest product of a separate search over sites and conformers, which a learned potential proposed and DFT relaxed. No path to that product was calculated. This case's series take this value. Its route or site: directly. In it Si49 is bonded to F80, O81, Si48 and Si41; Si52 is bonded to H75, O82, Si43 and Si44; O81 is bonded to H83 and Si49; O82 is bonded to H84 and Si52.", "eV": {"r²SCAN+rVV10": -5.61, "CCSD(T) on a cluster": -5.65, "HSE06-D3(BJ)": -5.42, "rev-vdW-DF2": -5.24, "RPBE": -4.5, "ωB97M-V on a cluster": -5.65}, "agreement": "The slab's 3 methods with dispersion agree on the sign, and span 0.37 eV, or 7% of r²SCAN+rVV10's value. RPBE, without dispersion, has the same sign as r²SCAN+rVV10."}], "notes": ["Where two minima follow each other on the path, the saddle between them wasn't located. They can differ in conformation or in bonding.", "No rate is given, since the barrier or the vibrations that were calculated don't support one.", "CCSD(T) on a cluster gave no energy for saddle 1. A closed shell or a doublet on the cluster can't stand for the slab's spin.", "ωB97M-V on a cluster gave no energy for saddle 1. A closed shell or a doublet on the cluster can't stand for the slab's spin."], "states": {"about": "All of these are r²SCAN+rVV10's, unless a key names another method. An atom's number is its place in the cell, and a bonded neighbour is any atom within about 1.3 times the sum of the covalent radii, which at a saddle can be a mere contact. Energies count from the surface before the step, with any arriving gas far away. An imaginary wavenumber is from DFT's curvature along a direction that the optimiser's model gave, so its size is a lower limit. Stiff vibrations are the harmonic ones above 1300 cm⁻¹, of the atoms around the reacting bonds alone. Bader's charges are left out where their basins were doubtful, and on a slab with covalent bonds between like atoms, where their signs can mislead. Löwdin's are on another scale, and are too positive by the electrons that their orbitals miss, as their mean shows. Atoms' moments are Hirshfeld's. A slab's gap and edges are those of the whole thin slab at its k-points, surface states and underside included, so they aren't the material's own. Those points omit Γ, so they can overstate even the slab's gap, and serve only to compare states. Where a molecule has no bound empty level, its LUMO is a state of its box. The dipole is the whole cell's, and is positive where its positive end is on top.", "in_order": [{"state": "the surface before the step", "is": "a minimum", "lengths_Å": {"Si49–Si52": 2.41}, "stiff_vibrations_per_cm": [2159], "bonded_neighbours_Å": {"Si49": "F80 1.61, Si48 2.35, Si41 2.35, Si52 2.41", "Si52": "H75 1.49, Si43 2.35, Si44 2.35, Si49 2.41"}, "loewdin_charges_e": {"Si49": 0.7, "Si52": 0.12, "mean of all atoms": 0.04}, "gap_eV": {"r²SCAN+rVV10": 1.65, "HSE06-D3(BJ)": 2.08}, "band_edges_from_the_vacuum_eV": {"r²SCAN+rVV10": {"highest_filled": -5.43, "lowest_empty": -3.78}, "HSE06-D3(BJ)": {"highest_filled": -5.68, "lowest_empty": -3.6}}, "dipole_e_Å": -0.09}, {"state": "the arriving gas", "is": "a molecule of H₂O₂", "lengths_Å": {"O81–O82": 1.45}, "stiff_vibrations_per_cm": [1335, 1441, 3756, 3760], "bonded_neighbours_Å": {"O81": "H83 0.97, O82 1.45", "O82": "H84 0.97, O81 1.45"}, "loewdin_charges_e": {"O81": -0.36, "O82": -0.36, "mean of all atoms": 0.04}, "homo_lumo_gap_eV": {"r²SCAN+rVV10": 5.96, "HSE06-D3(BJ)": 7.36}}, {"state": "the adsorbed complex", "is": "a minimum off the path, the lowest that was found with the gas whole, which may lie at another site", "energy_eV": -0.41, "lengths_Å": {"O81–O82": 1.45, "H84–F80": 1.89, "H83–Si54": 2.82}, "stiff_vibrations_per_cm": [1367, 1440, 2159, 3667, 3682], "bonded_neighbours_Å": {"Si54": "H77 1.50, Si46 2.35, Si45 2.36, Si55 2.40", "F80": "Si49 1.63", "O81": "H83 0.97, O82 1.45", "O82": "H84 0.97, O81 1.45", "H83": "O81 0.97", "H84": "O82 0.97"}, "loewdin_charges_e": {"Si54": 0.14, "F80": -0.47, "O81": -0.36, "O82": -0.35, "H83": 0.41, "H84": 0.43, "mean of all atoms": 0.04}, "gap_eV": {"r²SCAN+rVV10": 1.64, "HSE06-D3(BJ)": 2.08}, "dipole_e_Å": -0.12}, {"state": "the path's start", "is": "a minimum", "energy_eV": -0.32, "lengths_Å": {"Si49–O81": 4.66, "Si52–O82": 3.37, "O81–O82": 1.45, "Si49–Si52": 2.41}}, {"state": "saddle 1", "is": "a saddle", "energy_eV": 0.77, "lengths_Å": {"Si49–O81": 3.08, "Si52–O82": 2.96, "O81–O82": 1.75, "Si49–Si52": 2.47}, "angles_deg": {"O82–O81–Si49": 39, "Si52–Si49–O81": 64, "O81–O82–Si52": 74, "Si49–Si52–O82": 43}, "imaginary_wavenumber_per_cm": 507, "stiff_vibrations_per_cm": [2125, 3699, 3728], "bonded_neighbours_Å": {"Si49": "F80 1.65, O82 2.05, Si48 2.38, Si41 2.43, Si52 2.47", "Si52": "H75 1.50, Si44 2.34, Si43 2.37, Si49 2.47", "O81": "H83 0.97", "O82": "H84 0.97, Si49 2.05"}, "loewdin_charges_e": {"Si49": 0.79, "Si52": 0.13, "O81": -0.47, "O82": -0.43, "mean of all atoms": 0.04}, "moments_muB": {"cell": 0.0, "O82": 0.21, "O81": 0.15}, "gap_eV": {"r²SCAN+rVV10": 0.07, "HSE06-D3(BJ)": 0.33}, "dipole_e_Å": 0.13}, {"state": "intermediate 1", "is": "a minimum", "energy_eV": -5.78, "lengths_Å": {"Si49–O81": 3.62, "Si52–O82": 1.67, "O81–O82": 2.87, "Si49–Si52": 3.1}, "stiff_vibrations_per_cm": [1633, 2177, 3748, 3874], "bonded_neighbours_Å": {"Si49": "F80 1.60, O82 1.65, Si41 2.34, Si48 2.35", "Si52": "H75 1.49, O82 1.67, Si44 2.35, Si43 2.35", "O81": "H83 0.96, H84 0.96", "O82": "Si49 1.65, Si52 1.67"}, "loewdin_charges_e": {"Si49": 1.16, "Si52": 0.72, "O81": -0.73, "O82": -0.79, "mean of all atoms": 0.04}, "gap_eV": {"r²SCAN+rVV10": 1.67, "HSE06-D3(BJ)": 2.11}, "dipole_e_Å": -0.03, "other_bonds_since_the_reactants": "Si49–O82 and O81–H84 formed, and O82–H84 parted"}, {"state": "intermediate 2", "is": "a minimum", "energy_eV": -3.9, "lengths_Å": {"Si49–O81": 1.85, "Si52–O82": 1.89, "O81–O82": 2.1, "Si49–Si52": 2.84}, "other_bonds_since_the_reactants": "Si49–O82 and Si52–O81 formed"}, {"state": "saddle 2", "is": "a saddle", "energy_eV": -3.86, "lengths_Å": {"Si49–O81": 1.78, "Si52–O82": 1.81, "O81–O82": 2.12, "Si49–Si52": 2.9}, "angles_deg": {"O82–O81–Si49": 57, "Si52–Si49–O81": 48, "O81–O82–Si52": 67, "Si49–Si52–O82": 39}, "imaginary_wavenumber_per_cm": 137, "stiff_vibrations_per_cm": [2219, 3455, 3664], "bonded_neighbours_Å": {"Si49": "F80 1.60, O81 1.78, O82 1.88, Si48 2.42, Si41 2.48", "Si52": "H75 1.48, O82 1.81, O81 2.17, Si44 2.40, Si43 2.41", "O81": "H83 0.97, Si49 1.78, Si52 2.17", "O82": "H84 0.97, Si52 1.81, Si49 1.88"}, "loewdin_charges_e": {"Si49": 1.24, "Si52": 0.72, "O81": -0.69, "O82": -0.64, "mean of all atoms": 0.04}, "gap_eV": {"r²SCAN+rVV10": 1.59, "HSE06-D3(BJ)": 2.01}, "dipole_e_Å": -0.08}, {"state": "the path's end", "is": "a minimum", "energy_eV": -5.34, "lengths_Å": {"Si49–O81": 1.67, "Si52–O82": 1.68, "O81–O82": 2.4, "Si49–Si52": 3.87}, "stiff_vibrations_per_cm": [2149, 3766, 3839], "bonded_neighbours_Å": {"Si49": "F80 1.65, O81 1.67, Si41 2.36, Si48 2.36", "Si52": "H75 1.49, O82 1.68, Si43 2.34, Si44 2.34", "O81": "H83 0.96, Si49 1.67", "O82": "H84 0.96, Si52 1.68"}, "loewdin_charges_e": {"Si49": 1.15, "Si52": 0.7, "O81": -0.76, "O82": -0.73, "mean of all atoms": 0.04}, "gap_eV": {"r²SCAN+rVV10": 1.68, "HSE06-D3(BJ)": 2.12}, "dipole_e_Å": 0.25}]}, "structures": {"about": "Positions in Å of the reacting groups and the atoms that hold them, with the vacuum along +z. The minima and saddles are r²SCAN+rVV10's. The slab is periodic in its plane, so two bonded atoms may be printed a cell apart.", "the path's start": "Si41 4.16 6.73 13.72; Si43 4.00 1.42 13.74; Si44 6.73 4.15 13.72; Si48 1.42 3.99 13.73; Si49 3.25 4.92 14.90; Si52 4.95 3.21 14.94; H75 5.33 2.88 16.34; F80 2.85 5.32 16.43; O81 1.80 2.19 18.39; O82 2.80 2.72 17.48; H83 2.38 1.81 19.07; H84 2.63 3.67 17.55", "saddle 1": "Si41 4.12 6.65 13.73; Si43 4.03 1.45 13.75; Si44 6.73 4.16 13.71; Si48 1.45 4.00 13.79; Si49 3.16 4.94 15.15; Si52 4.96 3.26 14.95; H75 5.44 2.83 16.30; F80 2.63 6.11 16.18; O81 2.65 2.26 16.58; O82 2.86 3.95 16.93; H83 3.38 1.94 17.14; H84 1.95 4.08 17.24", "saddle 2": "Si41 4.06 6.68 13.79; Si43 4.04 1.48 13.78; Si44 6.79 4.07 13.74; Si48 1.39 4.06 13.77; Si49 3.03 4.99 15.29; Si52 5.19 3.05 15.21; H75 5.77 2.37 16.39; F80 2.41 5.83 16.49; O81 3.20 3.38 16.02; O82 4.82 4.72 15.80; H83 2.48 2.74 15.90; H84 5.47 5.40 15.53", "the path's end": "Si41 4.14 6.75 13.77; Si43 4.03 1.36 13.69; Si44 6.79 4.13 13.69; Si48 1.41 4.01 13.78; Si49 2.59 5.57 15.10; Si52 5.32 2.83 14.97; H75 6.01 2.15 16.11; F80 1.42 6.73 15.16; O81 2.76 5.43 16.76; O82 4.22 3.91 15.61; H83 2.18 6.04 17.22; H84 4.15 4.05 16.56"}, "notes_on_the_results": {"doubts": ["Intermediate 2 lies 1.88 eV above intermediate 1. No path up to it was converged, so a higher saddle may lie there.", "By intermediate 1, Si49–O82 and O81–H84 formed, and O82–H84 parted too. The equation doesn't show that, and the energies include it.", "The single point of saddle 1 has a force of 0.54 eV/Å, where the run that made its structure had 0.01. That run had no spin, and the single point has moments."]}, "run_times": ["r²SCAN+rVV10 relaxation, with the learned potential PET-MAD choosing the steps, 8 runs (80 to 84 atoms): 25 to 186 s each on 16 vCPUs (AMD EPYC, Intel Xeon, Intel Xeon 6975P-C).", "r²SCAN+rVV10 single point, with a search for lower electronic states, 14 runs (80 to 84 atoms): 44 to 247 s each on 16 vCPUs (AMD EPYC, AMD EPYC 9755, Intel Xeon).", "search for the step's paths with the learned potential PET-MAD and D3(BJ) (84 atoms): 6,192 s on 16 vCPUs (AMD EPYC).", "starts for a second search with the learned potential PET-MAD and D3(BJ) (84 atoms): 452 s on 8 vCPUs (AMD EPYC).", "searches for saddles and their ends with a learned potential, and not DFT (84 atoms): 110 s on one shared H100.", "r²SCAN+rVV10 relaxation of a molecule in the DFT code, with the learned potential PET-MAD choosing the steps (4 atoms): 28 s on 8 vCPUs (AMD EPYC).", "r²SCAN+rVV10 single point of a molecule in the DFT code, with a search for lower electronic states (4 atoms): 27 s on 8 vCPUs (AMD EPYC).", "r²SCAN+rVV10 search for saddles and their ends in the DFT code, with the learned potential PET-MAD choosing the steps, 2 runs (84 atoms): 1,299 to 6,131 s each on 16 vCPUs (AMD EPYC).", "search for the lowest product with the learned potential PET-MAD and D3(BJ) (84 atoms): 274 s on 16 vCPUs (AMD EPYC).", "first guesses at the step's saddles with the learned potential PET-MAD and D3(BJ) (84 atoms): 327 s on 16 vCPUs (AMD EPYC).", "relaxations with a learned potential, and not DFT (84 atoms): 33 s on one shared H100.", "checks of the proposed structures with the learned potential PET-MAD and D3(BJ) (84 atoms): 15 s on 8 vCPUs (AMD EPYC).", "rev-vdW-DF2 single point, with a search for lower electronic states, 2 runs (80 to 84 atoms): 60 to 62 s each on 16 vCPUs (AMD EPYC).", "RPBE single point, with a search for lower electronic states, 2 runs (80 to 84 atoms): 42 to 66 s each on 16 vCPUs (AMD EPYC, Intel Xeon).", "HSE06-D3(BJ) single point, with a search for lower electronic states, 2 runs (80 to 84 atoms): 14 s each on one H200.", "ωB97M-V single point, with a search for lower electronic states (84 atoms): 36 s on one H200.", "rev-vdW-DF2 single point of a molecule in the DFT code, with a search for lower electronic states (4 atoms): 20 s on 8 vCPUs (AMD EPYC).", "RPBE single point of a molecule in the DFT code, with a search for lower electronic states (4 atoms): 10 s on 8 vCPUs (AMD EPYC).", "HSE06-D3(BJ) single point of a molecule in the DFT code, with a search for lower electronic states (4 atoms): 17 s on 8 vCPUs (AMD EPYC).", "rev-vdW-DF2 single points on 5 structures in the DFT code, with a search for lower electronic states (84 atoms): 437 s on 16 vCPUs (Intel Xeon 6975P-C).", "RPBE single points on 5 structures in the DFT code, with a search for lower electronic states (84 atoms): 442 s on 16 vCPUs (AMD EPYC 9755).", "HSE06-D3(BJ) single points on 5 structures in the DFT code, with a search for lower electronic states (84 atoms): 77 s on one H100.", "r²SCAN+rVV10 force constants by finite differences in the DFT code, 6 runs (80 to 84 atoms): 421 to 1,290 s each on 16 vCPUs (AMD EPYC, AMD EPYC 9755, Intel Xeon).", "r²SCAN+rVV10 force constants by finite differences in the DFT code (4 atoms): 91 s on 8 vCPUs (AMD EPYC).", "single points of a molecule or a capped cluster in HSE06-D3(BJ), ωB97M-V, r²SCAN+rVV10, in a triple-zeta basis, in the DFT code, 7 runs (4 to 27 atoms): 6 to 64 s each on 8 vCPUs (AMD EPYC, AMD EPYC 9755).", "CCSD(T) of a molecule or a capped cluster in a triple-zeta basis, with MP2 in a quadruple-zeta one, in the DFT code, 6 runs (23 to 27 atoms): 114 to 398 s each on 32 vCPUs (AMD EPYC, AMD EPYC 9755, Intel Xeon).", "CCSD(T) of a molecule or a capped cluster in a triple-zeta basis, with MP2 in a quadruple-zeta one, in the DFT code (4 atoms): 8 s on 8 vCPUs (AMD EPYC)."]}